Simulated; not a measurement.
{"formula": "CaGaO(BO3)", "space_group": "Ccc2", "property": "point defect", "of": {"defect": "Tm on Ca's site"}, "method": {"name": "r²SCAN supercell at one k-point, searched from several starting structures in PBEsol, corrected for its size, and set against HSE06's band edges, with the 4f electrons of Tm held in the core, as many as Tm³⁺ has", "program": "VASP 6.6.1, with our DFT code for the band edges and the permittivity, and pydefect 0.10.1 for the correction", "known_error": "This sort of defect wasn't checked systematically, but donors' levels deeper than 0.1 eV were 0.4 eV from measured ones on average, and anion vacancies' 0.6 eV; any level at which the 4f shell of Tm gains or loses an electron is missing, and so is any charge that needs one; formation energies were 0.5 eV off for Schottky and Frenkel pairs, nearly all in halides, and a like calculation of neutral oxygen vacancies was 0.8 eV off."}, "notes": ["Charges from +1 to −1 were calculated, in a supercell of 84 atoms whose images lie 10.2 Å apart. There, at one mean-value k-point, away from Γ, VASP relaxed eleven defect structures with PBEsol, and then, with r²SCAN, the best at each charge that the defect held. A relaxation stops, often at its first step in the second functional, once it is predicted to gain under 4 meV more in the first or 8 meV in the second, and that gain is counted. One that runs out of steps may have up to 50 meV left. The size correction (after Kumagai and Oba) uses a static permittivity of 5.7 to 8.0 by axis.", "The remaining notes are on the crystal's structure and ground state.", "The gap in r²SCAN is typically 20 to 30% too narrow, by our tests."], "caution": "Some of these results are doubtful; see the notes after them.", "values": {"host_band_gap_eV": 5.86, "stable_charges": null, "transition_levels": [{"charges": "+1/0", "above_valence_band_eV": null, "below_conduction_band_eV": null}, {"charges": "0/-1", "above_valence_band_eV": null, "below_conduction_band_eV": null}], "formation_energy_with_fermi_level_at_valence_band_top_eV": {"+1": -3.16, "0": null, "-1": 7.55}, "formation_energy_with_fermi_level_in_mid_gap_eV": -0.24, "growth_for_these_energies": {"favours_the_defect": "most", "chemical_potentials_from_elements_at_0_K_eV": {"Tm": -5.35, "Ca": -3.65}, "in_equilibrium_with": ["the phases into which the crystal would decompose, in its place", "solid Ga₂O₃ from the Materials Project", "solid Ca₂B₂O₅ from the Materials Project", "solid GaO from our own calculations", "solid TmBO₃ (structure by analogy)"]}, "unpaired_electrons_outside_4f_shells": {"+1": 0, "0": 1, "-1": 0}}, "structure": {"cell": {"a": 8.302, "b": 15.485, "c": 5.846}, "sites": [["Ca", "8d", 0.1421, 0.0909, 0], ["Ga", "8d", 0.0178, 0.2941, 0.2731], ["B", "8d", 0.24, 0.3917, 0.5401], ["O", "8d", 0.0368, 0.2288, 0.0182], ["O", "8d", 0.129, 0.0569, 0.5735], ["O", "8d", 0.1528, 0.3701, 0.7333], ["O", "8d", 0.1971, 0.3641, 0.3229]], "relaxed_in": "r²SCAN", "starting_structure": "a measured one from the Crystallography Open Database"}, "ground_state": {"method": "r²SCAN", "program": "our DFT code", "energy_above_hull_meV_per_atom": 10, "magnetic_order": "none"}, "notes_on_the_results": {"notes": ["Aligned by the mean electrostatic potential, HSE06's valence-band top lies 0.81 eV below r²SCAN's, and its conduction-band bottom 0.38 eV above r²SCAN's, whose gap is 4.66 eV with the supercell's settings. Unless it is said below, a deep level stays put while those edges move, so its depth changes by that edge's shift.", "The charges' crossing (+1/−1) lies 5.36 eV above the valence-band top.", "At a charge of +1, it has 6 O at 2.20 to 2.34 Å, where Ca had 6 O at 2.31 to 2.55 Å. At a charge of −1, it has 6 O at 2.18 to 2.35 Å, where Ca had 6 O at 2.31 to 2.55 Å, and one Ga atom has moved 1.3 Å off its site. At a charge of 0 the defect has the localised electron. 44% of its orbital is on one Ga, with 38% in all on three O nearby. The Ga's 4 bonds to O, of 1.81 to 1.90 Å, lengthen by between 0.08 and 0.49 Å. The Ga moves 0.26 Å relative to those neighbours.", "These energies put the crystal 10 meV per atom above its competing phases of other formulas, which is within the functional's error, so it is taken as level with them, which narrows the chemical potentials' range or fixes them.", "The following capture's numbers are only for information, and aren't settled, since the energy of one of its two charges isn't. At a charge of 0 the defect can capture a hole from the valence-band top, which frees 5.24 eV. The atoms then move, by 4.1 amu^½ Å in mass-weighted distance, and give 2.27 eV to phonons, so the emission peaks at 2.97 eV. Of that relaxation, 0.38 eV is the correction for the cell's size, mostly for the ions' polarisation beyond it. The motion and its forces are only those within the cell. By the forces that set off that motion, the phonons' mean energy is 51 meV, and so the Huang–Rhys factor is 45. That makes the band 0.80 eV wide at half its height in the cold, and 0.92 eV at 300 K. The two states' parabolas cross 0.97 eV up, which is the classical barrier to capture without light. Any error in HSE06's gap passes into these energies.", "The 4f electrons of Tm are held in the core, so any band edge, level or trapping that they would bring is left out. At a charge of −1 the extra electrons spread widely from each of the search's usual starting structures that settled in PBEsol, whose conduction band lies too low. So four distorted starting structures were relaxed again at a k-point where that band lies 0.61 eV higher. The lowest structure that kept those electrons localised was relaxed in r²SCAN at the usual k-point, and kept them there too.", "At a charge of 0 the electron is loosely trapped. In our tests such ones came out up to 1.1 eV deeper than in HSE06, so that charge's energy and levels aren't settled.", "These numbers aren't settled, and are only for information. The charges that came out stable are +1, 0 and −1. With the Fermi level at the valence-band top, the formation energy came out at 2.07 eV at a charge of 0. A localised carrier's energy is from an orbital of the distorted cell without it, and moves with its band edge from r²SCAN to HSE06. Counted from the valence-band top, the runs put the level (+1/0) at 5.24 eV and the level (0/−1) at 5.48 eV.", "O₂ is taken as no richer than at 1000 K and 1 bar, and all else is at 0 K. With the Fermi level less than 3.16 eV above the valence-band top its energy is below zero, so it would form until it had pushed the Fermi level back.", "Only the nearest neighbours are listed, so longer bonds may be left out. HSE06 often makes so wide a gap too narrow, by a few tenths of an eV or, in the widest, by over 2 eV, so levels may lie further from one edge or both than is given, and one just inside the true gap may be missed. The edges' error also passes into the formation energies of charged states, and of those with a shallow or localised carrier."]}, "run_times": {"this_property": ["Our DFT code, r²SCAN single point (28 atoms, 24 k-points): 9 s on 4 vCPUs (Intel Xeon 6975P-C).", "Our DFT code, HSE06 single point with band energies (28 atoms, 24 k-points, bands at 1 k-point): 1.7 min on 16 vCPUs (AMD EPYC).", "Our DFT code, r²SCAN single point with band energies (28 atoms, 48 k-points, bands at 4 k-points): 30 s on 4 vCPUs (AMD EPYC).", "Our DFT code, r²SCAN DFPT Γ-point phonons, permittivity and Born charges with their ground state (28 atoms, 24 k-points, further k-points of its own for the field's response): 82 s on 16 vCPUs (AMD EPYC).", "pydefect, finite-size charge corrections, 17 runs: 2 to 4 s each on 4 vCPUs (AMD EPYC), summing to 48 s.", "Its runs, timed or not, include those on the perfect crystal, and any on an element, but not those behind its hull of competing phases."]}}